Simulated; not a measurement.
{"formula": "Sr2Mg12Sn7", "space_group": "P-6", "property": "Mössbauer parameters", "of": {"nucleus": "119Sn"}, "method": {"name": "r²SCAN", "program": "dft", "known_error": "In our tests its isomer shifts missed 27 measured ones by 0.12 mm/s on average, and its splittings were typically a quarter off, and too large for tin(II)."}, "notes": ["The parameters are for atoms at rest. Velocities are for the γ ray of 23.87 keV. The splitting has the sign of eQVzz, for the excited level's tabulated quadrupole moment Q of −132 mb (Stone, IAEA, INDC(NDS)-0833, 2021). A site's number counts its element's sites in the structure's order.", "The isomer shift is against CaSnO₃ or SnO₂, from the density at the nucleus by a straight line that is fitted to the measured shifts of 27 sites. How well it ranks similar crystals hasn't been tested.", "Spin–orbit coupling is left out, which can move the gradients at and beside Sn. In our tests it moved some heavy elements' by next to nothing, and Bi's in Bi₂Se₃ by over half."], "caution": "The crystal's structure or ground state is in some doubt; see the notes after the results.", "values": {"sites": {"Sn1": {"isomer_shift_mm_per_s": 1.91, "quadrupole_splitting_mm_per_s": -0.49, "Vzz_1e21_V_per_m2": 5.9, "asymmetry": 0, "Vzz_axis": "along c"}, "Sn2": {"isomer_shift_mm_per_s": 1.85, "quadrupole_splitting_mm_per_s": 0.11}, "Sn3": {"isomer_shift_mm_per_s": 1.79, "quadrupole_splitting_mm_per_s": -0.28, "Vzz_1e21_V_per_m2": 3.06, "asymmetry": 0.73, "Vzz_axis": "at right angles to c"}}, "mean_isomer_shift_mm_per_s": 1.83}, "structure": {"cell": {"a": 11.646, "c": 4.554}, "sites": [["Sr", "1a", 0, 0, 0], ["Sr", "1d", "1/3", "2/3", 0.5], ["Mg", "3j", 0.0967, 0.3847, 0], ["Mg", "3j", 0.3878, 0.2139, 0], ["Mg", "3k", 0.0494, 0.7594, 0.5], ["Mg", "3k", 0.5386, 0.1155, 0.5], ["Sn", "1e", "2/3", "1/3", 0], ["Sn", "3j", 0.0811, 0.6241, 0], ["Sn", "3k", 0.2503, 0.0398, 0.5]], "relaxed_in": "r²SCAN", "starting_structure": "a guess, made by putting other elements into another crystal's structure, and relaxing or resizing it with learned potentials"}, "ground_state": {"method": "r²SCAN", "program": "dft", "energy_above_hull_meV_per_atom": 4, "magnetic_order": "none"}, "notes_on_the_results": {"notes": ["At Sn1, a coarser mesh of k-points changes the quadrupole splitting by 0.03 mm/s.", "At Sn2, a coarser mesh of k-points changes the quadrupole splitting by 0.03 mm/s.", "So its gradient, in 10²¹ V/m², isn't given as a value: Vzz = −1.21 at right angles to c (towards a neighbouring Mg) and η = 0.55.", "At Sn3, a coarser mesh of k-points changes the quadrupole splitting by 0.02 mm/s.", "By Löwdin's projections, Sn1's valence shell holds 1.74 s and 4.43 p electrons, of which the p orbital along the axis of Vzz holds 1.47 electrons, and the two across it 1.48 each on average; Sn2's valence shell holds 1.63 s and 4.26 p electrons, of which the p orbital along the axis of Vzz holds 1.41 electrons, and the two across it 1.43 each on average; Sn3's valence shell holds 1.61 s and 4.35 p electrons, of which the p orbital along the axis of Vzz holds 1.45 electrons, and the two across it 1.45 each on average. These counts move charge from anions to cations, so they compare only between sites with like neighbours, and to about 0.03 electron. In our tests an imbalance of under 0.2 electron followed the gradient poorly. In a few test crystals an s electron was worth about +3.6 mm/s of shift, and a p electron −0.4.", "The remaining notes are on the crystal's structure and ground state.", "Learned potentials relaxed some other structures of this formula and put them higher, and DFT didn't calculate them, so one may still be lower."]}, "run_times": {"this_property": ["r²SCAN single point with electric field gradients, 2 runs (21 atoms): 24 s (504 k-points) and 40 s (275 k-points) on 16 vCPUs.", "r²SCAN single point (21 atoms, 275 k-points): 20 s on 16 vCPUs (AMD EPYC).", "Together these used 22 vCPU-minutes."]}}